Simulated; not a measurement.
{"formula": "MgMn3Fe3P4", "space_group": "P-6m2", "property": "orbital make-up of the electronic states", "method": {"name": "r²SCAN, with Löwdin's projections of the states", "program": "our DFT code", "known_error": "In our tests on 61 crystals, our DFT code and VASP agreed within 0.05 eV on a centre and 1 point on a share nine times in ten, but another choice of orbitals often changes a share by 10 to 60% of itself, and typically moves a centre by 0.1 eV, or by 0.3 for an early metal's d and 0.7 for a metal's p."}, "notes": ["Our DFT code projects the states on free atoms' orbitals, made orthogonal by Löwdin's method, and our own script averages over energy, so counts and shares are approximate.", "A shell's centre is the mean energy of the middle 80% of its filled states, over all its element's atoms, and its marks are the means around their 10% and 90% points. Its count includes its share of the bonds, so a formally empty shell has one too.", "Energies are from the Fermi level, and states are counted down to −12 eV, or −17 for P 3p. A shell may have gaps between its marks, so its centre is a mean and needn't be a level. Weight in a distant band can pull a mark far out, and the centre too.", "Densities of states are of both spins, and are converged to about 5%, except beside narrow peaks and in dips. Those at the Fermi level are averaged over about 0.1 eV, so beside a steep edge they take in its tail.", "The rest of the states lies in shells that aren't named, such as most elements' outer s, or in no orbital, as between the atoms. Most metals' empty p shells aren't projected on, so their neighbours' counts and shares take in part of that weight.", "The remaining notes are on the crystal's structure and ground state.", "r²SCAN puts the magnetic metals Cr, Fe and Co too low in energy beside many of their compounds, so one that has been made can seem unstable, most of all where that element is among its competing phases.", "r²SCAN can give a metal moments that are too large, or that the real one lacks, and can choose the wrong order."], "values": {"filled_shells": {"Mn 3d": {"electrons_per_atom": 5.8, "centre_eV": -2.85, "lower_mark_eV": -5.4, "upper_mark_eV": -1.0}, "Fe 3d": {"electrons_per_atom": 7.1, "centre_eV": -2.12, "lower_mark_eV": -4.9, "upper_mark_eV": -0.6}, "P 3p": {"electrons_per_atom": 3.9, "centre_eV": -5.12, "lower_mark_eV": -7.3, "upper_mark_eV": -2.3}}, "states_at_the_fermi_level_per_eV_per_atom": 0.29, "mean_states_per_eV_per_atom_in_ranges_from_the_fermi_level": {"−1.5 to 0 eV": 0.69, "−0.3 to 0 eV": 0.36, "0 to 0.3 eV": 0.33, "0 to 1.5 eV": 0.64}, "shares_at_the_fermi_level_percent": {"Fe 3d": 48, "Mn 3d": 23, "P 3p": 21, "the rest": 8}, "states_at_the_fermi_level_per_eV_per_atom_of_its_element": {"Mn 3d": 0.25, "Fe 3d": 0.51, "P 3p": 0.16}}, "structure": {"cell": {"a": 6.875, "c": 3.283}, "sites": [["Mg", "1a", 0, 0, 0], ["Mn", "3j", 0.5358, 0.4642, 0], ["Fe", "3k", 0.2005, 0.7995, 0.5], ["P", "1c", "1/3", "2/3", 0], ["P", "3k", 0.8242, 0.1758, 0.5]], "relaxed_in": "r²SCAN", "starting_structure": "a calculated one from the Open Quantum Materials Database"}, "ground_state": {"method": "r²SCAN", "program": "our DFT code", "energy_above_hull_meV_per_atom": 65, "magnetic_order": "ferromagnetic"}, "notes_on_the_results": {"notes": ["Within 1.5 eV of the Fermi level the density of states, per eV and atom and averaged over about 0.1 eV, is highest (1.30) at the lower end of that range. Within 1.5 eV of the Fermi level it is lowest (0.28) at −0.05 eV."]}, "run_times": {"this_property": ["Our DFT code, r²SCAN single point with density of states (11 atoms, 396 k-points, 2,420-point k-mesh for the density of states, spin-polarised): 54 s on 16 vCPUs (AMD EPYC)."]}}